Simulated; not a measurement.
{"formula": "CuAl", "space_group": "Cmcm", "property": "plasma frequency and Fermi velocity", "method": {"name": "r²SCAN", "program": "The DFT code and BoltzTraP2 26.3.1", "known_error": "In our tests on 28 metals, its plasma frequencies missed the measured ones by 13% in the median and were mostly too high, most of all in the magnets Fe and FeSn, at 1.7 and 2.6 times the measured."}, "notes": ["BoltzTraP2 interpolated the bands from 2814 irreducible k-points. The sums over the Fermi surface are at 300 K, without spin–orbit coupling. The plasma frequency is Drude's, unscreened. All electrons are taken to have one mean free path λ, which isn't calculated. Correlations that make electrons heavier are left out."], "caution": "The crystal's structure or ground state is in some doubt; see the notes after the results.", "structure": {"cell": {"a": 2.811, "b": 9.449, "c": 4.004}, "sites": [["Cu", "4c", 0, 0.075, 0.25], ["Al", "4c", 0, 0.3396, 0.25]], "relaxed_in": "r²SCAN", "starting_structure": "a calculated one from the Alexandria database"}, "values": {"plasma_frequency_eV": 8.07, "rms_fermi_velocity_1e5_m_per_s": 11.8, "resistivity_times_mean_free_path_1e-16_ohm_m2": 9.16, "lowest_plasma_frequency_eV": 6.68, "highest_plasma_frequency_eV": 8.82, "resistivity_times_mean_free_path_along_best_axis_1e-16_ohm_m2": 7.69, "resistivity_times_mean_free_path_along_worst_axis_1e-16_ohm_m2": 13.3}, "ground_state": {"method": "r²SCAN", "program": "dft", "energy_above_hull_meV_per_atom": 54, "magnetic_order": "none"}, "notes_on_the_results": {"notes": ["The plasma frequency is 8.82 eV along a, 8.53 along c and 6.68 along b, with a root mean square of 8.07.", "The resistivity times λ is 7.69 × 10⁻¹⁶ Ω m² along a, 8.20 along c and 13.3 along b, with a harmonic mean of 9.16.", "The remaining notes are on the crystal's structure and ground state.", "The crystal's relaxation began in space group P2_1/m with 4 atoms in the primitive cell, and ended within 0.03 Å of the higher symmetry of space group Cmcm.", "The crystal lies 54 meV per atom above another structure of this formula, a measured one (COD 9017528) in space group C2/m."]}, "run_times": {"this_property": ["r²SCAN single point with band energies, 3 runs (4 atoms, 840 k-points): from 10 s (bands at 320 k-points) to 14 s (bands at 387 k-points) on 4 vCPUs (AMD EPYC), summing to 35 s.", "r²SCAN single point with band energies, 3 runs (4 atoms, 840 k-points): from 6 s (bands at 1,050 k-points) to 9 s (bands at 1,407 k-points) on 16 vCPUs (AMD EPYC), summing to 23 s.", "BoltzTraP2, band interpolation and Boltzmann transport, 3 runs (4 atoms, 4 bands): from 7 s (387 irreducible k-points) to 38 s (2,814 irreducible k-points) on 4 vCPUs (Intel Xeon), summing to 56 s.", "Together these used 12 vCPU-minutes."]}}